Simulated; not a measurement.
{"series": "Mo(N(CH3)2)*, on the clean faces of conductors", "what_changes": "the face", "about": "These values are gathered from the members' own records, and the series may have further members that aren't given here. A pair of members is compared in the methods that have both. The methods disagree on it if two put it in opposite orders, each by more than any stated margin, and it's otherwise too close to tell if one is within that margin. Signs are counted likewise. A percentage is null where the mean size is within the margin. Agreement between methods doesn't show that they're right.", "quantities": [{"quantity": "the energy of Mo(solid) + 2 CH4(g) + NH3(g) → Mo(N(CH3)2)* + 2.5 H2(g), in eV", "methods_and_checks": ["Plane-wave PAW DFT. rev-vdW-DF2 made the structures and vibrations, from starts that learned potentials proposed, and r²SCAN+rVV10, optB88-vdW and RPBE are single points on those structures. optB88-vdW is close kin to rev-vdW-DF2, so their agreement shows little, and RPBE has no dispersion, so it binds large fragments too weakly. A star marks what is adsorbed. Each fragment is alone in its cell on a clean face, where a film that grows is crowded and rough. Energies are electronic, with no zero-point energy unless they say so. Against 9 binding energies of H, O and small molecules on Ru, Rh and Ir, derived from measurements, the mean absolute error was 0.33 eV (29% of the mean size) in rev-vdW-DF2, 0.49 (43%) in r²SCAN+rVV10, 0.33 (29%) in optB88-vdW and 0.29 (25%) in RPBE. In rev-vdW-DF2, all of them were too strong. RPBE's error is mostly that of NH₃ and two alkanes, which it binds too weakly or not at all. In rev-vdW-DF2, 7 differences between them of over 0.2 eV (0.61 on average) were 25% off, and 100% had the right sign. So rev-vdW-DF2 missed our pass mark (0.2 eV and 25%, with differences under 50% off and 85% right in sign). Trends between faces are barely tested. No measured case had a halogen, a precursor or a large ligand, or was on Mo or a compound. In all 26 whole reactions that were checked against tabulated enthalpies (of metal halides, carbonyls and RuO₄), all four methods put the way from the gaseous precursor to the film too far uphill, by a mean 1.6 to 1.9 eV a molecule (47% to 57% of the mean size). Their spread doesn't show this error, and how it's shared among the steps is unknown."], "members": [{"member": "Mo(110)", "rev-vdW-DF2": 1.78, "r²SCAN+rVV10": 2.0, "optB88-vdW": 1.63, "RPBE": 2.88}, {"member": "Mo(111)", "rev-vdW-DF2": 0.51, "r²SCAN+rVV10": 0.61, "optB88-vdW": 0.43, "RPBE": 1.5}, {"member": "Mo(321)", "rev-vdW-DF2": 0.92, "r²SCAN+rVV10": 1.04, "optB88-vdW": 0.83, "RPBE": 1.96}, {"member": "Mo₃Si(110)", "rev-vdW-DF2": 1.71, "r²SCAN+rVV10": 1.96, "optB88-vdW": 1.64, "RPBE": 2.73}, {"member": "Mo₅Si₃(110)", "rev-vdW-DF2": 1.81, "r²SCAN+rVV10": 1.95, "optB88-vdW": 1.71, "RPBE": 2.43}, {"member": "hexagonal MoSi₂(10-11)", "rev-vdW-DF2": 1.43, "r²SCAN+rVV10": 1.48, "optB88-vdW": 1.33, "RPBE": 2.12}, {"member": "tetragonal MoSi₂(110)", "rev-vdW-DF2": 2.36, "r²SCAN+rVV10": 2.64, "optB88-vdW": 2.21, "RPBE": 3.08}, {"member": "tetragonal MoSi₂(112)", "rev-vdW-DF2": 1.02, "r²SCAN+rVV10": 1.07, "optB88-vdW": 0.97, "RPBE": 1.87}, {"member": "β-Mo₂N(001)", "rev-vdW-DF2": 2.3, "r²SCAN+rVV10": 2.54, "optB88-vdW": 2.12, "RPBE": 3.6}], "agreement": {"margin": 0.05, "all methods but RPBE": {"on_each_member's_sign": {"agree": 9, "disagree": 0}, "on_each_pair's_order": {"agree": 32, "disagree": 0, "too_close_to_tell": 4}}, "all methods": {"on_each_member's_sign": {"agree": 9, "disagree": 0}, "on_each_pair's_order": {"agree": 31, "disagree": 4, "too_close_to_tell": 1}}, "r²SCAN+rVV10 against rev-vdW-DF2": {"on_each_member's_sign": {"agree": 9, "disagree": 0}, "on_each_pair's_order": {"agree": 32, "disagree": 0, "too_close_to_tell": 4}, "mean_difference": 0.161, "mean_absolute_difference_as_percent_of_the_mean_size": 10.5, "mean_absolute_difference_in_changes_between_members_as_percent_of_their_mean_size": 14.1}, "optB88-vdW against rev-vdW-DF2": {"on_each_member's_sign": {"agree": 9, "disagree": 0}, "on_each_pair's_order": {"agree": 34, "disagree": 0, "too_close_to_tell": 2}, "mean_difference": -0.108, "mean_absolute_difference_as_percent_of_the_mean_size": 7.0, "mean_absolute_difference_in_changes_between_members_as_percent_of_their_mean_size": 6.8}, "RPBE against rev-vdW-DF2": {"on_each_member's_sign": {"agree": 9, "disagree": 0}, "on_each_pair's_order": {"agree": 32, "disagree": 3, "too_close_to_tell": 1}, "mean_difference": 0.926, "mean_absolute_difference_as_percent_of_the_mean_size": 60.2, "mean_absolute_difference_in_changes_between_members_as_percent_of_their_mean_size": 35.3}}}]}